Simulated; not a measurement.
{"formula": "VSiAs", "space_group": "P4/nmm", "property": "optical response and colour of a metal", "method": {"name": "r²SCAN", "program": "dft", "known_error": "In our tests on 21 metals, its reflectance near 633 nm missed the measured one by 4 percentage points in the median, but by 19 to 28 in copper, TiN and AuAl₂, and in an earlier test by 38 in VN."}, "notes": ["The spectrum is that of independent particles, without local fields or spin–orbit coupling. The free electrons' damping isn't calculated, but taken as 0.1 eV. The transitions between bands are smeared by 0.1 eV, and their lifetimes, which would smooth peaks and dips, are left out.", "A reflectance is a flat surface's at normal incidence, and the colour is that of its mirror reflection in daylight. They and ε are means over polarisations. The film is free-standing and has that mean ε, and the sunlight is AM1.5G. The sphere is far smaller than the wavelength, and a value for a range is a mean over photon energy.", "The lowest plasmon is taken as the first energy at which ε₁ rises through zero with an ε₂ under 2, or under 5 if that zero is sharp. The strongest peak of energy loss can lie far higher. Over 8 eV ε₁ often grazes zero, so the plasmon can be many eV wide, and another zero could have counted. Its energy hasn't been tested against measurement."], "structure": {"origin_choice": 2, "cell": {"a": 3.389, "c": 7.442}, "sites": [["V", "2c", 0.25, 0.25, 0.2529], ["Si", "2a", 0.75, 0.25, 0], ["As", "2c", 0.25, 0.25, 0.6149]], "relaxed_in": "r²SCAN", "starting_structure": "a calculated one, made by putting other elements into a structure from the Materials Project or the Crystallography Open Database and relaxing it with the learned potential PET-OMat"}, "values": {"unscreened_plasma_energy_of_free_electrons_eV": 1.96, "least_unscreened_plasma_energy_over_polarisations_eV": 1.82, "polarisation_of_plasmon_and_onset": "none, as they are those of the mean ε", "lowest_plasmon_eV": 20.72, "interband_onset_eV": null, "reflectance_percent": {"450 nm": 54, "550 nm": 52, "633 nm": 51, "650 nm": 51}, "permittivity_at_633_nm": {"ε1": 22, "ε2": 22}, "interband_ε2": {"0.5 eV": 27, "0.75 eV": 19, "1 eV": 14, "1.25 eV": 17, "1.5 eV": 17, "2 eV": 22, "3 eV": 24, "5 eV": 20}, "colour_CIELAB": {"L*": 77, "a*": -1, "b*": -2, "C*": 2}, "sunlight_absorbed_by_an_opaque_piece_percent": 49, "daylight_through_a_10_nm_film_percent": 16, "width_of_hyperbolic_range_eV": 0.0, "absorption_of_a_small_sphere_in_water_um2_per_um3": {"400 to 700 nm": 6.4, "700 to 1350 nm": 2.6}, "mean_interband_ε2_from_800_to_2500_nm": 18}, "ground_state": {"method": "r²SCAN", "program": "dft", "energy_above_hull_meV_per_atom": 16, "magnetic_order": "none"}, "notes_on_the_results": {"notes": ["The free electrons' plasma energy is 1.96 eV (2.0 across c and 1.8 along c). The mean ε₁ first rises through zero at 0.37 eV, but with an ε₂ of 39 that is too damped to count as a plasmon. The lowest zero that is sharp, or has little loss, is the plasmon at 20.72 eV.", "Up to 8 eV, the mean ε₂ of the transitions between bands has a local peak of 27 at 2.5 eV. It is already over 1 at 0.3 eV, the lowest energy that is looked at, so no onset is given. A clear window, in which it stays under 1 just above the plasmon, is looked for only where the plasmon lies under 5 eV.", "At 633 nm, depending on the polarisation, it reflects 50% across c and 54% along c, a contrast of 4 points.", "The absorption of a small sphere of it in water has no strong, clear peak between 0.5 and 5 eV, but rises to 27 μm² per μm³ by 5 eV. The sphere's plasmon needs ε₁ near −3.5 and a small ε₂.", "From 4.23 eV to 4.71 eV, ε₁ is negative for one polarisation and positive for another, and that is the widest of several such stretches. But to count as hyperbolic it has to be larger in size than ε₂ in both, and no such range is 0.05 eV wide. Within that stretch it comes nearest at 4.44 eV, where ε is −0.89 + 18i across c and 5.5 + 21i along c."]}, "run_times": {"this_property": ["r²SCAN single point with independent-particle optics (6 atoms, 648 k-points, 324-point k-mesh for the optics, 70 bands, k·p interpolation between the k-points): 34 s on 4 vCPUs (AMD EPYC)."]}}